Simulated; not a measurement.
{"formula": "LaBrClF", "space_group": "R3m", "property": "refractive index and optical absorption", "method": {"name": "r²SCAN+rVV10 by independent particles, moved to HSE06's gap, without excitons, local fields, phonons or spin–orbit coupling", "program": "dft", "known_error": "In our tests on 54 crystals with direct gaps over 1.2 eV, it missed the refractive index measured below the gap by 3% on average, while Abbe numbers were about a quarter too high, and absorption near the edge was often only half the measured."}, "notes": ["Local fields would lower the index and the absorption most for light polarised perpendicular to its layers. In our tests on four layered semiconductors, that index less the one within the layers was 0.2 to 0.6 too high, so a large birefringence may be half the real one, and a small one many times too small or of the wrong sign. r²SCAN+rVV10 misplaces the f levels of La, so the transitions from or to them are unreliable.", "The onsets rest on HSE06's gap, which is too narrow in such halides, and leave out excitons, which lower a real edge and so take back part of that error. In our tests on five, that gap lay from 1.5 eV under the measured edge of absorption to 0.3 above it.", "Coordinates of k are in the reciprocal axes of the conventional cell.", "The remaining notes are on the crystal's structure and ground state.", "The gap of a halide in r²SCAN+rVV10 is typically 25 to 35% too narrow, by our tests."], "caution": "Some of these results are doubtful; see the notes after them.", "structure": {"cell": {"a": 4.183, "c": 20.052}, "sites": [["La", "3a", 0, 0, 0], ["Br", "3a", 0, 0, 0.4324], ["Cl", "3a", 0, 0, 0.2462], ["F", "3a", 0, 0, 0.6664]], "relaxed_in": "r²SCAN+rVV10", "starting_structure": "a calculated one from the Alexandria database"}, "values": {"refractive_index_at_long_wavelengths": 1.82, "electronic_permittivity": 3.31, "refractive_index_at_589_nm": 1.85, "refractive_index_at_589_nm_by_polarisation": {"across c": 1.86, "along c": 1.83}, "birefringence_at_long_wavelengths": 0.026, "birefringence_at_589_nm": 0.026, "abbe_number": 37, "onset_of_direct_absorption_at_1_per_μm_eV": 5.56, "onset_above_band_gap_eV": 0.23, "onset_of_direct_absorption_at_10_per_μm_eV": 5.71, "direct_absorption_at_589_nm_per_μm": 0, "efficiency_of_an_ideal_solar_cell_0.5_μm_thick_by_direct_absorption_percent": 0.0}, "ground_state": {"method": "r²SCAN+rVV10", "program": "dft", "energy_above_hull_meV_per_atom": 25, "magnetic_order": "none"}, "notes_on_the_results": {"notes": ["Every transition is moved up by 1.09 eV, which makes the least direct gap 5.56 eV, as in HSE06. The band gap in HSE06 is 5.33 eV, and without phonons nothing is absorbed between the two.", "The transition across r²SCAN+rVV10's least direct gap, at a point near k = (0.05, 0.03, 0), is weak: its Kane energy 2|p|²/m is 0.23 eV, as a mean over polarisations (0.00 across c and 0.69 along c). The first transition at that point whose mean Kane energy is 1 eV or more lies 1.52 eV higher.", "Some polarisation reaches 1 per μm at 5.56 eV, and at 5.65 eV all of them do, a spread of 0.09 eV. By axis, it is first reached at 5.65 eV across c and 5.56 eV along c.", "Up to 13 eV, the mean ε₂, smoothed by 0.1 eV, has 5 peaks, of which the lowest in energy and the most prominent are 2.3 at 6.0 eV, 7.9 at 8.5 eV, 3.4 at 11.0 eV and 4.1 at 12.7 eV.", "Spin–orbit coupling, which is left out, narrows the least direct gap by 0.18 eV, and may move the onsets by as much."]}, "run_times": {"this_property": ["HSE06 single point with band energies (4 atoms, 49 k-points, bands at 5 k-points): 9 s on 16 vCPUs (AMD EPYC).", "r²SCAN+rVV10 single point with independent-particle optics (4 atoms, 196 k-points, 48 bands, k·p interpolation between the k-points): 39 s on 4 vCPUs (Intel Xeon).", "r²SCAN+rVV10 single point with independent-particle optics (4 atoms, 196 k-points, 1 k-point for the optics, 22 empty bands): 24 s on 4 vCPUs (Intel Xeon).", "Together these used 6.6 vCPU-minutes."]}}